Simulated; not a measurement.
{"formula": "Ti2VB4", "space_group": "Immm", "property": "electric field gradients and quadrupole couplings", "method": {"name": "r²SCAN", "program": "dft", "known_error": "In our tests on 74 crystals, 83 quadrupole couplings of various elements lay typically 10% from the measured ones, and within 25% four times in five, though small ones can be far off."}, "notes": ["The gradients are for atoms at rest. Vzz is the tensor's principal value of largest size. A coupling is the size of eQVzz/h, for the isotope's tabulated quadrupole moment Q (Stone, IAEA, INDC(NDS)-0833, 2021). A site's number counts its element's sites in the structure's order."], "caution": "Some of these results are doubtful; see the notes after them.", "values": {"sites": {"Ti": {"Vzz_1e21_V_per_m2": -1.56, "asymmetry": 0.44, "isotope": "49Ti", "quadrupole_coupling_size_MHz": 9.3, "highest_NQR_line_MHz": 1.95}, "V": {"Vzz_1e21_V_per_m2": -3.69, "asymmetry": 0.87, "isotope": "51V", "quadrupole_coupling_size_MHz": 4.64, "highest_NQR_line_MHz": 0.913}, "B1": {"Vzz_1e21_V_per_m2": -0.24, "asymmetry": 0.17, "Vzz_axis": "along a", "isotope": "11B", "quadrupole_coupling_size_MHz": 0.231, "highest_NQR_line_MHz": 0.116}, "B2": {"Vzz_1e21_V_per_m2": 0.36, "asymmetry": 0.99, "isotope": "11B", "quadrupole_coupling_size_MHz": 0.354, "highest_NQR_line_MHz": 0.204}}}, "structure": {"cell": {"a": 3.01, "b": 3.175, "c": 13.603}, "sites": [["Ti", "4i", 0, 0, 0.1848], ["V", "2b", 0, 0.5, 0.5], ["B", "4i", 0, 0, 0.3701], ["B", "4j", 0.5, 0, 0.4365]], "relaxed_in": "r²SCAN", "starting_structure": "a calculated one from the Open Quantum Materials Database"}, "ground_state": {"method": "r²SCAN", "program": "dft", "energy_above_hull_meV_per_atom": 101, "magnetic_order": "none"}, "notes_on_the_results": {"notes": ["By Löwdin's projections, B1's p orbital along the axis of Vzz holds 0.87 electrons, and the two across it 0.94 each on average; B2's p orbital along the axis of Vzz holds 0.92 electrons, and the two across it 0.88 each on average. These counts move charge from anions to cations, so they compare only between sites with like neighbours, and to about 0.03 electron. In our tests an imbalance of under 0.2 electron followed the gradient poorly.", "At Ti and V, a coarser mesh of k-points may change the gradient by up to a quarter, or by 0.04 × 10²¹ V/m² where it is small.", "Where the asymmetry is near 1, Vzz's sign and axis say little."]}, "run_times": {"this_property": ["r²SCAN single point with electric field gradients, 2 runs (7 atoms): 5 s (3,087 k-points) and 14 s (6,561 k-points) on 16 vCPUs (AMD EPYC).", "r²SCAN single point (7 atoms, 1,600 k-points): 17 s on 4 vCPUs (AMD EPYC).", "Together these used 6.2 vCPU-minutes."]}}